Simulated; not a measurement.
{"formula": "BaNdFe2O5", "space_group": "P4/mmm", "property": "phonon spectrum", "method": {"name": "harmonic phonons by finite displacements in r²SCAN+U", "program": "Our DFT code for the forces and phonopy 4.13 for the interpolation, with our own scripts for the force constants and sums", "known_error": "In our tests of r²SCAN, 11 of 136 crystals with a measured structure had an imaginary mode, and in 7 crystals whose lowest mode was at 20i to 73i cm⁻¹, VASP's lay within 9 cm⁻¹ of it."}, "notes": ["The force constants are from frozen waves at 6 distinct wavevectors, on a superlattice that is at least 7 Å across.", "The LO–TO splitting is from Born charges and ε∞ found by perturbation theory in our DFT code with PBEsol+U, on the crystal as relaxed in PBEsol+U, with a U of 3.5 eV on Fe, so the longitudinal modes and the highest frequency are less sure than the rest.", "The optical frequencies at Γ are without the shift of the longitudinal modes.", "The zone's boundary is listed only where a wave doubles the cell.", "The dispersion's lines are in the reciprocal axes of the conventional cell, and run from Γ up to the wave that doubles the primitive cell. A point with * is interpolated, which is least sure for the lowest branches, and can make a real mode imaginary. At ζ = 0 the longitudinal modes have their shift for that direction. On a superlattice under 10 Å across, a low mode with * can be off by half or more, as one was in our test of HfVGe.", "A negative frequency is an imaginary one.", "Our tests of these vibrations against measurement had no crystal with a partly filled 4f shell in the core.", "The remaining notes are on the crystal's structure and ground state.", "A real form can lie above another if it is made at high pressure or temperature. DFT can also misrank two forms, as r²SCAN puts rutile above anatase, and hcp Co above bcc.", "Nd is calculated as trivalent, with its 4f electrons held in the core, so their moment and levels are left out. Its PAW file is pslibrary's, regenerated with an added f projector that was set by agreement with VASP.", "In our tests on oxides, the gap in r²SCAN with a U missed measured ones by 0.5 eV on average, and was about as often too wide as too narrow.", "r²SCAN+U can choose the wrong magnetic order, or give one to a crystal that really has none."], "caution": "Some of these results are doubtful; see the notes after them.", "values": {"has_imaginary_modes": true, "most_imaginary_frequency_cm-1": -435, "most_imaginary_at": "M", "highest_frequency_cm-1": 660, "optical_frequencies_at_gamma_cm-1": [-213, 86, 86, 122, 157, 157, 168, 168, 219, 231, 231, 231, 234, 292, 292, 324, 324, 330, 357, 426, 494, 494, 500, 500], "highest_longitudinal_frequency_at_gamma_cm-1": 603, "frequencies_at_zone_boundary_cm-1": {"M": [-435, 79, 91, 91, 123, 123, 140, 144, 201, 201, 240, 253, 253, 284, 284, 296, 296, 304, 304, 344, 344, 372, 377, 428, 515, 554, 648], "X": [-387, 82, 82, 101, 105, 107, 160, 177, 183, 195, 240, 244, 244, 260, 265, 294, 328, 331, 339, 375, 376, 387, 469, 471, 476, 490, 585], "Z": [58, 58, 66, 66, 108, 118, 160, 160, 168, 169, 169, 190, 232, 233, 233, 292, 292, 324, 325, 325, 405, 412, 489, 489, 504, 504, 574], "R": [70, 83, 86, 100, 105, 120, 186, 188, 195, 195, 199, 262, 264, 272, 314, 322, 325, 334, 341, 373, 431, 447, 459, 459, 468, 477, 609], "A": [94, 103, 103, 108, 108, 131, 149, 188, 189, 189, 206, 238, 297, 297, 299, 299, 316, 316, 329, 329, 374, 376, 441, 464, 506, 516, 660]}, "dispersion_cm-1": {"(ζ, 0, 0)": {"ζ = 0": [-213, 0, 0, 0, 86, 86, 122, 157, 168, 168, 180, 219, 231, 231, 234, 248, 292, 324, 324, 330, 357, 412, 426, 494, 500, 500, 603], "ζ = 1/4*": [-317, 64, 72, 91, 93, 111, 121, 167, 184, 197, 216, 231, 237, 242, 246, 267, 309, 333, 342, 346, 357, 401, 441, 486, 488, 497, 596], "ζ = 1/2": [-387, 82, 82, 101, 105, 107, 160, 177, 183, 195, 240, 244, 244, 260, 265, 294, 328, 331, 339, 375, 376, 387, 469, 471, 476, 490, 585]}, "(ζ, ζ, 0)": {"ζ = 0": [-213, 0, 0, 0, 86, 86, 122, 157, 168, 168, 180, 219, 231, 231, 234, 248, 292, 324, 324, 330, 357, 412, 426, 494, 500, 500, 603], "ζ = 1/4*": [-365, 75, 77, 91, 108, 114, 127, 202, 209, 210, 217, 243, 250, 250, 256, 284, 297, 299, 330, 334, 378, 400, 433, 445, 469, 530, 621], "ζ = 1/2": [-435, 79, 91, 91, 123, 123, 140, 144, 201, 201, 240, 253, 253, 284, 284, 296, 296, 304, 304, 344, 344, 372, 377, 428, 515, 554, 648]}, "(0, 0, ζ)": {"ζ = 0": [0, 0, 0, 86, 86, 120, 157, 157, 168, 168, 176, 219, 231, 231, 234, 292, 292, 324, 324, 330, 345, 426, 494, 494, 500, 500, 532], "ζ = 1/4*": [34, 34, 62, 80, 80, 130, 158, 158, 168, 168, 171, 209, 226, 232, 232, 292, 292, 324, 324, 327, 373, 424, 491, 491, 503, 503, 554], "ζ = 1/2": [58, 58, 66, 66, 108, 118, 160, 160, 168, 169, 169, 190, 232, 233, 233, 292, 292, 324, 325, 325, 405, 412, 489, 489, 504, 504, 574]}}, "density_of_states": {"bin_width_cm-1": 40, "percent_of_modes": [0, 4, 15, 4, 9, 9, 10, 10, 9, 5, 6, 6, 5, 1, 1, 2, 0], "percent_imaginary": 2.3}, "mean_frequency_cm-1": null, "zero_point_energy_meV_per_atom": null, "vibrational_entropy_J_per_K_mol_atoms": null, "isochoric_heat_capacity_J_per_K_mol_atoms": null}, "structure": {"cell": {"a": 3.974, "c": 7.585}, "sites": [["Ba", "1a", 0, 0, 0], ["Nd", "1b", 0, 0, 0.5], ["Fe", "2h", 0.5, 0.5, 0.2646], ["O", "1c", 0.5, 0.5, 0], ["O", "4i", 0, 0.5, 0.3014]], "relaxed_in": "r²SCAN+U (U = 2.5 eV on Fe)", "starting_structure": "a measured one from the Crystallography Open Database"}, "ground_state": {"method": "r²SCAN+U", "program": "our DFT code", "energy_above_hull_meV_per_atom": 18, "magnetic_order_without_4f_moments": "antiferromagnetic"}, "notes_on_the_results": {"notes": ["There are imaginary modes at 3 of the 6 wavevectors that were calculated. The lowest calculated mode is 435i cm⁻¹ at M. It has 68% of its kinetic energy on O and 32% on Fe, and moves the atoms mostly along c. O moves furthest. So the crystal, as calculated, would distort at 0 K.", "The sums over the modes don't count as values, since they need every mode to be real. With every imaginary mode, which is 2.3% of all, taken as a real one of the same size, the sums over the zone give a mean frequency of 278 cm⁻¹, a zero-point energy of 51.8 meV per atom, and at 298 K an entropy of 23.7 and a heat capacity of 21.0 J/(K·mol of atoms).", "In a magnet with a gap, an imaginary mode of over half the spectrum's highest frequency may mean that the electrons' calculated state is itself unstable, or nearly so, to another order of charges or orbitals. Its size may then be far off, and it needn't show that the real crystal distorts.", "The forces are those of its calculated antiferromagnetic order at 0 K.", "The remaining notes are on the crystal's structure and ground state.", "Another structure of this formula, one from the Materials Project in space group Pmma, lies 7 meV per atom below the crystal.", "The lowest calculated mixture of competing phases rests on the fitted energy of Fe, with which that metal's compounds are usually off by 0.1 eV for each of its atoms, and seldom by over 0.3. Alloys and other metal-rich compounds of Fe are left out in r²SCAN+U, and one of them might lower the mixture."]}, "run_times": {"this_property": ["Our DFT code, r²SCAN+U single point, 31 runs (spin-polarised): from 17 s (18 atoms, 256 k-points) to 3.2 min (36 atoms, 128 k-points) on 16 vCPUs (AMD EPYC), summing to 57 min.", "Our DFT code, PBEsol+U single point, 3 runs (18 atoms, spin-polarised): from 11 s (36 k-points) to 27 s (256 k-points) on 4 vCPUs (AMD EPYC), summing to 60 s.", "Our DFT code, PBEsol+U relaxation (18 atoms, 75 k-points, spin-polarised, 7 steps): 27 s on 16 vCPUs (AMD EPYC).", "Our DFT code, PBEsol+U single point with band energies, 2 runs (18 atoms, 200 k-points, spin-polarised): 11 s (bands at 25 k-points) and 16 s (bands at 61 k-points) on 16 vCPUs (AMD EPYC).", "Our DFT code, PBEsol+U DFPT permittivity and Born charges with their ground state (18 atoms, 200 k-points, 800-point k-mesh for the field's response in a reduced basis, spin-polarised): 6.8 min on 16 vCPUs (AMD EPYC).", "phonopy, phonon spectrum and thermal properties from given force constants (9 atoms): 2 s on 4 vCPUs (AMD EPYC).", "phonopy, phonon density of states from given force constants (9 atoms): 2 s on 4 vCPUs (AMD EPYC).", "phonopy, phonon dispersion from given force constants (9 atoms): 2 s on 4 vCPUs (AMD EPYC).", "Together these used 17 vCPU-hours."]}}